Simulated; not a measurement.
{"formula": "CsBe2(BO3)F2", "space_group": "R32", "property": "Seebeck coefficient against doping and temperature", "of": {"carriers": "electrons"}, "method": {"name": "Boltzmann equation at a constant relaxation time, on r²SCAN's bands with spin–orbit coupling", "program": "The DFT code and BoltzTraP2 26.3.1", "known_error": "In our only tests with gaps over 1 eV in r²SCAN, on three oxides and TiCoSb, whose gaps reach 2.2 eV, it fell short of all 14 measured coefficients, typically by a third."}, "notes": ["BoltzTraP2 interpolated the bands from 87 k-points that symmetry leaves distinct, and misses further points near the edges by about 1 meV.", "Each mass is that of one parabolic band with as many electrons and the same conductivity or Seebeck coefficient.", "The values without an axis are for grains of all orientations side by side.", "While one sign of carrier conducts, the coefficient depends on how the relaxation time changes with energy, and not on its length. The second set of values has scattering in proportion to the density of states, which in doped crystals missed measurements by more, nearly always falling short, and sometimes had the wrong sign.", "The highest power factor is sought among the dopings of 10¹⁷ to 10²¹ per cm³ that give the coefficient the carriers' own sign, and leave the Fermi level within 0.5 eV of the gap.", "Doping only moves the Fermi level in the static crystal's bands, which is crude at 10²¹ per cm³. Phonon drag and polarons are left out, and whether the crystal can be so doped or so heated isn't calculated.", "The remaining notes are on the crystal's structure and ground state.", "The gap in r²SCAN is typically 20 to 30% too narrow, by our tests."], "caution": "Some of these results are doubtful; see the notes after them.", "values": {"net_doping_per_cm3": [1e+18, 1e+19, 1e+20, 1e+21], "seebeck_coefficient_microvolt_per_K": {"300 K": [-408, -216, -70, null], "600 K": [-498, -302, -127, null], "900 K": [-551, -354, -169, null]}, "seebeck_coefficient_with_scattering_by_density_of_states_microvolt_per_K": {"300 K": [-359, -174, -46, null], "600 K": [-449, -255, -90, null], "900 K": [-501, -305, -126, null]}, "seebeck_coefficient_by_axis_microvolt_per_K": {"a": {"300 K": [-408, -216, -70, null], "600 K": [-498, -302, -126, null], "900 K": [-551, -354, -169, null]}, "c": {"300 K": [-408, -216, -70, null], "600 K": [-498, -302, -127, null], "900 K": [-551, -354, -169, null]}}, "conductivity_over_relaxation_time_1e18_per_ohm_m_s": {"300 K": [0.054, 0.54, 5.2, null], "600 K": [0.053, 0.53, 5.2, null], "900 K": [0.052, 0.52, 5.0, null]}, "conductivity_over_relaxation_time_by_axis_1e18_per_ohm_m_s": {"a": {"300 K": [0.051, 0.51, 4.9, null], "600 K": [0.05, 0.5, 4.9, null], "900 K": [0.049, 0.49, 4.8, null]}, "c": {"300 K": [0.06, 0.6, 5.8, null], "600 K": [0.059, 0.59, 5.7, null], "900 K": [0.057, 0.57, 5.6, null]}}, "fermi_level_above_the_conduction_band_bottom_eV": {"300 K": [-0.06, 0.01, 0.15, null], "600 K": [-0.17, -0.04, 0.13, null], "900 K": [-0.3, -0.12, 0.1, null]}, "conductivity_mass_in_electron_masses": {"300 K": [0.52, 0.52, 0.54, null], "600 K": [0.53, 0.53, 0.55, null], "900 K": [0.55, 0.55, 0.56, null]}, "seebeck_mass_in_electron_masses": {"300 K": [0.51, 0.51, 0.52, null], "600 K": [0.52, 0.52, 0.52, null], "900 K": [0.52, 0.52, 0.52, null]}, "highest_power_factor_over_relaxation_time_1e10_W_per_m_K2_s": {"300 K": 3.0, "600 K": 8.3, "900 K": 15}, "doping_at_that_power_factor_per_cm3": {"300 K": 3e+19, "600 K": 9e+19, "900 K": 2e+20}, "seebeck_coefficient_at_that_power_factor_microvolt_per_K": {"300 K": -130, "600 K": -134, "900 K": -135}, "gap_of_these_bands_eV": 6.67}, "structure": {"cell": {"a": 4.459, "c": 21.36}, "sites": [["Cs", "3a", 0, 0, 0], ["Be", "6c", 0, 0, 0.1925], ["B", "3b", 0, 0, 0.5], ["O", "9e", 0.3079, 0, 0.5], ["F", "6c", 0, 0, 0.2642]], "relaxed_in": "r²SCAN", "starting_structure": "a measured one from the Crystallography Open Database"}, "ground_state": {"method": "r²SCAN", "program": "dft", "energy_above_hull_meV_per_atom": 0, "magnetic_order": "none"}, "notes_on_the_results": {"notes": ["The bands have a gap of 6.67 eV, against a gap of 6.67 eV without spin–orbit coupling.", "Within 0.3 eV of their bottom, the conduction bands have minima at Γ (one valley).", "A null Seebeck coefficient at one doping is where the Fermi level would lie over 0.5 eV beyond the gap, which wasn't calculated."]}, "run_times": {"this_property": ["r²SCAN+SOC single point with band energies, 3 runs (9 atoms, 108 k-points): from 5 s (bands at 18 k-points) to 9 s (bands at 51 k-points) on 16 vCPUs (AMD EPYC), summing to 22 s.", "BoltzTraP2, band interpolation and Boltzmann transport (9 atoms, 12 bands, 87 irreducible k-points): 8 s on 4 vCPUs (Intel Xeon).", "BoltzTraP2, band interpolation and search for valleys (9 atoms, 12 bands, 87 irreducible k-points): 3 s on 4 vCPUs (Intel Xeon).", "Together these used 6.6 vCPU-minutes."]}}